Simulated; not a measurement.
{"formula": "Rh2MnAl", "space_group": "P4/mmm", "property": "altermagnetism and spin splitting", "method": {"name": "r²SCAN", "program": "dft", "known_error": "Its classing of a given order agreed with a second analysis for all 137 antiferromagnets in our tests, so it is as sure as the calculated order and structure."}, "notes": ["In the calculated order, spins are opposed in half of the Mn–Mn pairs at 2.99 Å and in half at 4.23 Å. The real crystal's pattern can be another.", "The remaining notes are on the crystal's structure and ground state.", "r²SCAN can give a metal moments that are too large, or that the real one lacks, and can choose the wrong order."], "caution": "The crystal's structure or ground state is in some doubt; see the notes after the results.", "structure": {"cell": {"a": 2.988, "c": 6.101}, "sites": [["Rh", "2g", 0, 0, 0.2608], ["Mn", "1c", 0.5, 0.5, 0], ["Al", "1d", 0.5, 0.5, 0.5]], "relaxed_in": "r²SCAN", "starting_structure": "a calculated one from the Open Quantum Materials Database"}, "values": {"is_altermagnet": false, "largest_spin_moment_within_a_sphere_μB": 3.97}, "ground_state": {"method": "r²SCAN", "program": "dft", "energy_above_hull_meV_per_atom": 15, "magnetic_order": "antiferromagnetic"}, "notes_on_the_results": {"notes": ["It isn't an altermagnet, since a translation takes one spin's atoms to the other's, which makes the two spins' bands the same at every k-point. None of the orders that were searched is one.", "The remaining notes are on the crystal's structure and ground state.", "The crystal lies 15 meV per atom above another structure of this formula, one from the Materials Project in space group Fm-3m.", "In its magnetic order, a distortion shifts atoms by up to 0.02 Å, which is averaged out in the structure that is given."]}}